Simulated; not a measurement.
{"material": "amorphous Ti₀.₆Mg₀.₄O₁.₆ on 4H-SiC", "family": "amorphous insulators on GaN and silicon carbide", "design": {"channel": "4H-SiC", "host": "Ti", "guest": "Mg", "share": 0.4, "nitrogen": 0}, "what": "one cell of amorphous Ti₀.₆Mg₀.₄O₁.₆", "formula": "Mg17Ti26O69", "method": "Quenched from the melt with the learned potential PET-MAD, which also gave the vibrations, and relaxed with its cell in r²SCAN (our DFT code). The gap with vibrations is from one snapshot, so its difference from the gap at rest is noisy. A gap is at Γ. It passes over one filled level for every 20 anions, and up to as many empty ones that are spread over fewer than ten atoms. The optical permittivity is from r²SCAN in VASP.", "check_against_measurements": {"summary": "Barriers for holes were compared with 18 photoemission values from three groups, mostly of simple oxides on GaN. A change of insulator within one group's values was 0.63 eV off, against 1.03 eV for predicting no change, but among the metal oxides alone it was hardly better than predicting no change. Barriers for electrons failed the same check (1.6 eV off, no better than no change), and oxynitrides, the interface's own dipole and the other properties are unchecked.", "properties": {"barrier for holes": {"bar": "missed, with an error in a change of 0.63 eV, where 0.5 was allowed and predicting no change gives 1.03", "least_change_taken_as_resolved": "0.65 eV"}}, "failed": {"barrier for electrons": "an error in a change of 1.63 eV, against a bar of 0.50 and 1.60 for predicting no change"}}, "known_limit": "Against 12 measured cases on GaN and SiC, ten of this method's conduction edges were within about 0.8 eV, as often high as low. MgO's was about 3 eV too low, and that of an oxide of Al and Ti 1.5 eV too high. So a change in the barrier for electrons between insulators was no better than predicting none.", "caveats": ["By our own rule, a cell is partly crystallised if its cations' strongest Bragg peak is over half a perfect crystal's. Glassy ones have 0.15 to 0.4 of it, and some lie between.", "The hybrid's gaps of these glasses can miss those of real films by about 2 eV either way. Silica's is 9.9 eV against a measured 8.9 (Afanas'ev and Stesmans, 2000), and MgO's barriers on GaN are 2.3 eV for holes and 0.1 for electrons, against a measured 1.2 and 2.8 (Supardan and colleagues, 2019)."], "quench_ps": 15.0, "partly_crystallised": false, "density_g_cm3": 3.384, "optical_permittivity_zz": 4.048, "gap_ev": {"r2scan": 3.474, "hse06": 4.692, "dielectric_dependent_pbe0": 5.433, "dielectric_dependent_pbe0_with_vibrations": 5.133}, "cations": {"Mg": {"anions_around": 5.471, "median_bond_angstrom": 2.073}, "Ti": {"anions_around": 5.346, "median_bond_angstrom": 1.902}}, "largest_force_left_ev_angstrom": 0.036, "structure_from_learned_potential": {"lattice_angstrom": [[11.06, 0.0, 0.0], [0.0, 11.06, 0.0], [0.0, 0.0, 11.06]], "sites_fractional": [["Mg", 0.1788, 0.9971, 0.1324], ["O", 0.1804, 0.4155, 0.1258], ["Ti", 0.7279, 0.5428, 0.7698], ["O", 0.5272, 0.1425, 0.8429], ["Ti", 0.7737, 0.4754, 0.3379], ["Mg", 0.5827, 0.8952, 0.5623], ["Mg", 0.9782, 0.471, 0.5678], ["O", 0.6032, 0.4437, 0.7636], ["O", 0.886, 0.0313, 0.6396], ["O", 0.3327, 0.9335, 0.0651], ["O", 0.7733, 0.6411, 0.3481], ["Ti", 0.7056, 0.0916, 0.3544], ["Ti", 0.6575, 0.1619, 0.9462], ["O", 0.8322, 0.5599, 0.6314], ["O", 0.0531, 0.8556, 0.1053], ["O", 0.3355, 0.9034, 0.3306], ["O", 0.4063, 0.5249, 0.5628], ["Ti", 0.1722, 0.2458, 0.4963], ["O", 0.2148, 0.9311, 0.593], ["Mg", 0.8045, 0.6327, 0.0257], ["O", 0.0531, 0.162, 0.5584], ["O", 0.3225, 0.1457, 0.1935], ["Mg", 0.5366, 0.2851, 0.2272], ["Ti", 0.3403, 0.5257, 0.1587], ["O", 0.4255, 0.6174, 0.2688], ["O", 0.7767, 0.8046, 0.0912], ["O", 0.02, 0.2304, 0.8316], ["O", 0.0272, 0.6039, 0.2318], ["O", 0.2407, 0.6605, 0.6755], ["O", 0.8949, 0.3209, 0.6377], ["Ti", 0.2027, 0.9657, 0.4116], ["Ti", 0.79, 0.339, 0.1209], ["O", 0.6555, 0.9522, 0.7167], ["O", 0.7484, 0.1832, 0.7832], ["O", 0.0413, 0.8029, 0.715], ["Mg", 0.3891, 0.7528, 0.9965], ["Mg", 0.0036, 0.1678, 0.2652], ["O", 0.954, 0.3277, 0.1792], ["Ti", 0.7308, 0.652, 0.5336], ["O", 0.9375, 0.0689, 0.1279], ["O", 0.3804, 0.4141, 0.8635], ["O", 0.0757, 0.6199, 0.5105], ["Ti", 0.7977, 0.9754, 0.7881], ["Mg", 0.0851, 0.0905, 0.724], ["O", 0.4727, 0.3408, 0.3939], ["O", 0.0715, 0.8509, 0.4502], ["Mg", 0.8987, 0.9297, 0.4767], ["Ti", 0.0828, 0.6896, 0.101], ["Ti", 0.635, 0.9108, 0.079], ["Ti", 0.1324, 0.7708, 0.5971], ["O", 0.2789, 0.1233, 0.4537], ["Mg", 0.381, 0.2574, 0.7844], ["O", 0.5448, 0.1221, 0.3167], ["O", 0.8894, 0.8515, 0.3073], ["Ti", 0.873, 0.3005, 0.8067], ["Ti", 0.8638, 0.1756, 0.5545], ["Mg", 0.6036, 0.1438, 0.6743], ["O", 0.3337, 0.18, 0.9532], ["Ti", 0.4116, 0.0301, 0.9528], ["O", 0.9796, 0.6632, 0.979], ["O", 0.7021, 0.1825, 0.5201], ["O", 0.1126, 0.2886, 0.3465], ["O", 0.309, 0.7082, 0.4632], ["O", 0.4348, 0.8303, 0.6416], ["O", 0.2632, 0.1437, 0.7031], ["O", 0.1152, 0.029, 0.2949], ["O", 0.5459, 0.0641, 0.0655], ["O", 0.4376, 0.6629, 0.8243], ["O", 0.5702, 0.7522, 0.4422], ["O", 0.1689, 0.4025, 0.5617], ["O", 0.6309, 0.6741, 0.6675], ["O", 0.992, 0.0015, 0.8765], ["O", 0.4812, 0.045, 0.5798], ["O", 0.9219, 0.4498, 0.3939], ["Ti", 0.2339, 0.5473, 0.4892], ["O", 0.722, 0.3087, 0.2728], ["Ti", 0.4011, 0.6762, 0.6596], ["Ti", 0.8881, 0.9135, 0.162], ["Ti", 0.3459, 0.0001, 0.6673], ["O", 0.8426, 0.2379, 0.9809], ["O", 0.8828, 0.119, 0.3941], ["O", 0.3508, 0.9497, 0.8248], ["Ti", 0.4284, 0.7525, 0.3564], ["O", 0.7373, 0.0046, 0.2088], ["O", 0.6341, 0.2895, 0.0543], ["O", 0.8455, 0.4531, 0.8571], ["O", 0.6693, 0.4768, 0.4733], ["O", 0.8325, 0.7726, 0.5256], ["O", 0.4538, 0.5784, 0.0439], ["O", 0.5486, 0.8517, 0.2124], ["Mg", 0.9626, 0.6995, 0.3829], ["Ti", 0.9869, 0.1344, 0.9787], ["O", 0.1273, 0.1626, 0.0589], ["O", 0.5392, 0.8528, 0.9579], ["Ti", 0.52, 0.4076, 0.5299], ["O", 0.2252, 0.5041, 0.3349], ["Mg", 0.4502, 0.1733, 0.4627], ["O", 0.7401, 0.0141, 0.9531], ["Mg", 0.6225, 0.7831, 0.8147], ["Mg", 0.982, 0.8118, 0.8763], ["Ti", 0.492, 0.5173, 0.8908], ["Mg", 0.4384, 0.0078, 0.2191], ["O", 0.4824, 0.2782, 0.6249], ["O", 0.6736, 0.6234, 0.905], ["O", 0.8128, 0.8219, 0.8271], ["O", 0.2439, 0.6631, 0.0792], ["Mg", 0.7005, 0.8114, 0.32], ["O", 0.7789, 0.4988, 0.147], ["O", 0.4001, 0.371, 0.1466], ["Ti", 0.0727, 0.4283, 0.2508], ["Ti", 0.2773, 0.2548, 0.0917], ["O", 0.7016, 0.9551, 0.4388]]}, "structure_after_r2scan": {"lattice_angstrom": [[10.97, -0.12, 0.161], [-0.12, 11.127, 0.024], [0.161, 0.024, 11.107]], "sites_fractional": [["Mg", 0.1526, 0.994, 0.1243], ["O", 0.1824, 0.4262, 0.1187], ["Ti", 0.7299, 0.5409, 0.7664], ["O", 0.5289, 0.1323, 0.8474], ["Ti", 0.772, 0.4729, 0.3357], ["Mg", 0.586, 0.891, 0.5654], ["Mg", 0.9778, 0.4677, 0.561], ["O", 0.5968, 0.4513, 0.7515], ["O", 0.8882, 0.0297, 0.6365], ["O", 0.3219, 0.9528, 0.0833], ["O", 0.7752, 0.6386, 0.3451], ["Ti", 0.707, 0.0889, 0.3581], ["Ti", 0.659, 0.1537, 0.9505], ["O", 0.8347, 0.5554, 0.6274], ["O", 0.0426, 0.8496, 0.0821], ["O", 0.3398, 0.91, 0.3466], ["O", 0.399, 0.5204, 0.5646], ["Ti", 0.1718, 0.2545, 0.4789], ["O", 0.2196, 0.9302, 0.5971], ["Mg", 0.7942, 0.6327, 0.0273], ["O", 0.0603, 0.163, 0.5552], ["O", 0.3499, 0.1772, 0.2016], ["Mg", 0.5185, 0.2803, 0.2351], ["Ti", 0.3381, 0.5389, 0.1495], ["O", 0.4175, 0.633, 0.2609], ["O", 0.7656, 0.7985, 0.099], ["O", 0.0281, 0.2386, 0.8291], ["O", 0.0242, 0.6053, 0.2262], ["O", 0.2301, 0.664, 0.6796], ["O", 0.8958, 0.3165, 0.6358], ["Ti", 0.2043, 0.9754, 0.4173], ["Ti", 0.7847, 0.3371, 0.121], ["O", 0.6604, 0.9474, 0.7193], ["O", 0.751, 0.1774, 0.787], ["O", 0.038, 0.8079, 0.7196], ["Mg", 0.3763, 0.7547, 0.9638], ["Mg", 0.0086, 0.1677, 0.2563], ["O", 0.9513, 0.3287, 0.1745], ["Ti", 0.7348, 0.6487, 0.5324], ["O", 0.955, 0.0604, 0.1218], ["O", 0.3816, 0.4057, 0.8741], ["O", 0.0738, 0.6228, 0.5061], ["Ti", 0.8019, 0.9758, 0.79], ["Mg", 0.092, 0.0955, 0.7228], ["O", 0.4689, 0.3372, 0.4048], ["O", 0.0733, 0.8573, 0.4528], ["Mg", 0.8997, 0.9292, 0.4715], ["Ti", 0.075, 0.6851, 0.088], ["Ti", 0.6269, 0.9049, 0.0813], ["Ti", 0.1273, 0.774, 0.5989], ["O", 0.2816, 0.1332, 0.4569], ["Mg", 0.387, 0.2503, 0.7925], ["O", 0.547, 0.1182, 0.3272], ["O", 0.8946, 0.852, 0.3006], ["Ti", 0.8753, 0.2971, 0.8047], ["Ti", 0.87, 0.172, 0.551], ["Mg", 0.6069, 0.1368, 0.6794], ["O", 0.3384, 0.1806, 0.9612], ["Ti", 0.4057, 0.0298, 0.961], ["O", 0.9705, 0.6556, 0.9717], ["O", 0.7057, 0.1736, 0.5227], ["O", 0.1131, 0.2914, 0.3328], ["O", 0.3117, 0.7067, 0.4689], ["O", 0.4372, 0.8252, 0.6475], ["O", 0.2737, 0.1238, 0.7263], ["O", 0.1256, 0.0343, 0.2936], ["O", 0.5431, 0.057, 0.0684], ["O", 0.4321, 0.6552, 0.8146], ["O", 0.5702, 0.7491, 0.4423], ["O", 0.1634, 0.4041, 0.5526], ["O", 0.642, 0.6797, 0.6674], ["O", 0.9984, 0.0128, 0.8753], ["O", 0.4813, 0.0387, 0.5909], ["O", 0.9208, 0.4476, 0.3896], ["Ti", 0.2297, 0.5519, 0.4801], ["O", 0.7175, 0.3089, 0.2739], ["Ti", 0.39, 0.6721, 0.653], ["Ti", 0.8795, 0.9144, 0.1573], ["Ti", 0.3495, 0.9827, 0.6854], ["O", 0.8459, 0.2326, 0.9825], ["O", 0.8879, 0.1192, 0.3902], ["O", 0.3471, 0.9235, 0.8468], ["Ti", 0.4324, 0.7604, 0.3544], ["O", 0.7411, 0.0067, 0.2076], ["O", 0.633, 0.2808, 0.056], ["O", 0.8368, 0.4446, 0.8535], ["O", 0.6669, 0.4764, 0.4739], ["O", 0.8415, 0.7677, 0.5183], ["O", 0.4514, 0.5917, 0.0335], ["O", 0.544, 0.8562, 0.2223], ["Mg", 0.9641, 0.7016, 0.3789], ["Ti", 0.9971, 0.1469, 0.9765], ["O", 0.1335, 0.1769, 0.0675], ["O", 0.5389, 0.8422, 0.9629], ["Ti", 0.5169, 0.4065, 0.5378], ["O", 0.219, 0.5096, 0.3281], ["Mg", 0.4543, 0.1693, 0.4772], ["O", 0.7405, 0.0082, 0.9579], ["Mg", 0.6293, 0.7811, 0.8163], ["Mg", 0.9856, 0.8203, 0.8863], ["Ti", 0.4898, 0.5184, 0.8869], ["Mg", 0.4313, 0.016, 0.2246], ["O", 0.4869, 0.2732, 0.6325], ["O", 0.6716, 0.6197, 0.9017], ["O", 0.8162, 0.8252, 0.8348], ["O", 0.2378, 0.6708, 0.0611], ["Mg", 0.7026, 0.8055, 0.3184], ["O", 0.7738, 0.4962, 0.1455], ["O", 0.4062, 0.3914, 0.1461], ["Ti", 0.0689, 0.4329, 0.2425], ["Ti", 0.2869, 0.2677, 0.0938], ["O", 0.7068, 0.9493, 0.4378]]}, "run_times": ["r²SCAN and HSE06 on the channel's crystal in our DFT code (8 atoms): 8 s on 16 vCPUs (Intel Xeon).", "melt, quench and vibrations of the glass with PET-MAD, 6 runs (112 atoms): 1,407 to 3,600 s each on 4 vCPUs (AMD EPYC, Intel Xeon).", "r²SCAN relaxation of the glass in our DFT code, 6 runs (112 atoms): 219 to 742 s each on 16 vCPUs (AMD EPYC, Intel Xeon).", "levels of the glass in our DFT code, once with HSE06 and twice with dielectric-dependent PBE0, 6 runs (112 atoms): 302 to 437 s each on 16 vCPUs (AMD EPYC).", "melt and quench of the insulator on the channel with PET-MAD, 10 runs (284 atoms): 1,394 to 3,606 s each on 16 vCPUs (AMD EPYC).", "r²SCAN relaxation of the stack in our DFT code, 10 runs (380 atoms): 196 to 665 s each on 16 vCPUs (AMD EPYC, Intel Xeon)."]}